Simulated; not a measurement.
{"formula": "CrO(PO4)", "space_group": "Pnma", "property": "electronic permittivity and Born charges", "method": {"name": "HSE06 perturbation theory, with the ions held, on the structure from r²SCAN+U (U = 1 eV on Cr), in its magnetic order", "program": "dft", "known_error": "In our tests of HSE06 on 15 magnetic insulators, beside four in which it gave no value or didn't finish, the electronic permittivity was typically 6% from the measured one, and no crystal's mean error was much over 10%, except in two compounds of Eu, whose values were 20 and 51% too high."}, "notes": ["The indices and the reflectance, at normal incidence, hold well below the gap and above the vibrations, and the polarisability is by Clausius and Mossotti's relation. A single permittivity is a mean over directions, and the single index and the reflectance follow from the mean electronic permittivity. The principal indices are listed lowest first, and the birefringence is their spread.", "Tensors have x along a and y in the plane of a and b, and a Born tensor is that of the atom at its site's listed position, with a row for each direction of the field. An element's sites are numbered in the structure's order.", "The structure's stability wasn't tested in HSE06.", "The remaining notes are on the crystal's structure and ground state.", "In our tests on oxides, the gap in r²SCAN with a U missed measured ones by 0.5 eV on average, and was about as often too wide as too narrow.", "r²SCAN+U can choose the wrong magnetic order, or give one to a crystal that really has none."], "caution": "The crystal's structure or ground state is in some doubt; see the notes after the results.", "structure": {"cell": {"a": 7.92, "b": 6.003, "c": 7.062}, "sites": [["Cr", "4c", 0.1891, 0.25, 0.2089], ["P", "4c", 0.3804, 0.25, 0.6081], ["O", "4c", 0.0514, 0.25, 0.9927], ["O", "4c", 0.2329, 0.25, 0.4685], ["O", "4c", 0.3688, 0.25, 0.1273], ["O", "8d", 0.1325, 0.5485, 0.2422]], "relaxed_in": "r²SCAN+U (U = 1 eV on Cr)", "starting_structure": "a calculated one from the Alexandria database"}, "values": {"electronic_permittivity": 3.54, "refractive_index": 1.88, "principal_refractive_indices": [1.811, 1.843, 1.984], "birefringence": 0.172, "reflectance_below_the_gap": 0.093, "electronic_polarisability_Å3_per_formula_unit": 9.18, "electronic_permittivity_tensor": [[3.4, 0, 0], [0, 3.94, 0], [0, 0, 3.28]], "born_charges_e": [{"site": "Cr", "mean": 3.96, "tensor": [[3.59, 0, 1.36], [0, 4.72, 0], [0.98, 0, 3.57]]}, {"site": "P", "mean": 4.83, "tensor": [[4.5, 0, -0.42], [0, 5.59, 0], [0.57, 0, 4.39]]}, {"site": "O1", "mean": -1.97, "tensor": [[-2.88, 0, -1.58], [0, -1.15, 0], [-1.06, 0, -1.89]]}, {"site": "O2", "mean": -1.96, "tensor": [[-1.71, 0, -1.3], [0, -1.03, 0], [-1.35, 0, -3.14]]}, {"site": "O3", "mean": -0.64, "tensor": [[-1.47, 0, 0.19], [0, -0.22, 0], [0.01, 0, -0.24]]}, {"site": "O4", "mean": -2.11, "tensor": [[-1.02, 0.31, -0.26], [0.57, -3.96, 0.88], [-0.05, 0.75, -1.34]]}]}, "ground_state": {"method": "r²SCAN+U", "program": "dft", "energy_above_hull_meV_per_atom": 32, "magnetic_order": "antiferromagnetic"}, "notes_on_the_results": {"notes": ["The remaining notes are on the crystal's structure and ground state.", "Another structure of this formula, one from the Materials Project in space group P4/n, lies 6 meV per atom below the crystal."]}, "run_times": {"this_property": ["HSE06 single point (28 atoms, 3×3×3 k-mesh, spin-polarised): 5.3 min on 16 vCPUs (AMD EPYC).", "HSE06 DFPT permittivity and Born charges with their ground state (28 atoms, 3×3×3 k-mesh, further k-points of its own for the field's response, spin-polarised): 7.9 min on 32 vCPUs (Intel Xeon).", "Together these used 5.6 vCPU-hours."]}}